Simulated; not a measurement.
{"formula": "Ag2PdF6", "space_group": "P-31m", "property": "refractive index and optical absorption", "method": {"name": "r²SCAN by independent particles, moved to HSE06's gap, without excitons, local fields, phonons or spin–orbit coupling", "program": "dft", "known_error": "In our tests on 54 crystals with direct gaps over 1.2 eV, it missed the refractive index measured below the gap by 3% on average, while Abbe numbers were about a quarter too high, and absorption near the edge was often only half the measured."}, "notes": ["The onsets share the error of HSE06's gap. We have no test on such crystals, and in our tests on nine compounds of Pd, Pt or Ir without moments, none an oxide, fluoride or chloride, HSE06 missed the measured gap by 0.3 eV on average, either way.", "Coordinates of k are in the reciprocal axes of the conventional cell.", "The remaining notes are on the crystal's structure and ground state.", "r²SCAN puts Cu's and Ag's filled d levels too high, so such a compound's gap is typically 1 to 2 eV too narrow, and can close."], "structure": {"cell": {"a": 5.489, "c": 4.889}, "sites": [["Ag", "2c", "1/3", "2/3", 0], ["Pd", "1b", 0, 0, 0.5], ["F", "6k", 0.2909, 0, 0.2701]], "relaxed_in": "r²SCAN", "starting_structure": "a guess, made by putting other elements into another crystal's structure, and relaxing or resizing it with learned potentials"}, "values": {"refractive_index_at_long_wavelengths": 2.45, "electronic_permittivity": 6.02, "refractive_index_at_589_nm": 3.37, "refractive_index_at_589_nm_by_polarisation": {"across c": 3.29, "along c": 3.54}, "birefringence_at_long_wavelengths": 0.105, "birefringence_at_589_nm": 0.25, "abbe_number": null, "onset_of_direct_absorption_at_1_per_μm_eV": 2.31, "onset_above_band_gap_eV": 0.04, "onset_of_direct_absorption_at_10_per_μm_eV": 2.33, "direct_absorption_at_589_nm_per_μm": 0, "efficiency_of_an_ideal_solar_cell_0.5_μm_thick_by_direct_absorption_percent": 15.9}, "ground_state": {"method": "r²SCAN", "program": "dft", "energy_above_hull_meV_per_atom": 0, "magnetic_order": "none"}, "notes_on_the_results": {"notes": ["Every transition is moved up by 0.98 eV, which makes the least direct gap 2.31 eV, as in HSE06. The band gap in HSE06 is 2.27 eV, and without phonons nothing is absorbed between the two.", "The transition across r²SCAN's least direct gap, at a point near k = (0.56, −0.27, 0.49), is weak: its Kane energy 2|p|²/m is 0.25 eV, as a mean over polarisations (0.37 across c and 0.00 along c). No transition at that point up to 3.0 eV higher has a mean Kane energy of 1 eV. But absorption is strong just above that gap, so the transition across the least direct gap doesn't describe the edge.", "Up to 9 eV, the mean ε₂, smoothed by 0.1 eV, has peaks of 20 at 2.8 eV, 1.4 at 4.1 eV, 1.8 at 6.2 eV and 4.1 at 7.5 eV.", "The mean index rises by 1.1880 from 656 to 486 nm, for an Abbe number of 2.0, which doesn't count, since the crystal absorbs at or near those wavelengths.", "Sunlight (AM1.5G) offers 9.4 mA/cm² above the band gap of 2.27 eV, of which a film 500 nm thick on a mirror, with no reflection at its front, absorbs 8.8. With only the radiative loss of a perfect absorber with that gap, a film's efficiency would be 15.9%.", "The remaining notes are on the crystal's structure and ground state.", "The crystal's relaxation began in space group P-3 with 9 atoms in the primitive cell, and ended within 0.03 Å of the higher symmetry of space group P-31m."]}, "run_times": {"this_property": ["HSE06 single point with band energies (9 atoms, 150 k-points, bands at 6 k-points): 29 s on 16 vCPUs (AMD EPYC).", "r²SCAN single point with independent-particle optics (9 atoms, 150 k-points, 82 bands, k·p interpolation between the k-points): 26 s on 4 vCPUs (AMD EPYC).", "r²SCAN single point with independent-particle optics (9 atoms, 150 k-points, 1 k-point for the optics, 18 empty bands): 9 s on 4 vCPUs (AMD EPYC).", "Together these used 10 vCPU-minutes."]}}